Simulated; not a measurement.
{"property": "capture of carriers at a defect's level", "host": "monoclinic HfO₂", "formula": "HfO2", "space_group": "P2_1/c", "defect": "Zr on a site of Hf next to a vacancy of Hf", "symbol": "Zr_Hf–v_Hf", "level": "(-2/-3)", "method": "Every value is calculated by DFT, and not measured, in our plane-wave PAW DFT code. Each is under its method's name: the screened hybrid HSE06; DD-r²SCAN, which is r²SCAN with a share of 1/ε∞ = 0.22 of unscreened exact exchange; the middle-range hybrid HISS; or plain r²SCAN, whose gap is too narrow. The cell has 144 sites, on r²SCAN's lattice, with one mean-value k-point and smooth cutoffs centred on 510 eV (HSE06 and HISS) and 540 eV (DD-r²SCAN and r²SCAN). Each charge's start came from a search of many sites, shapes and spins in r²SCAN and HSE06, on an earlier build. HSE06 relaxed those starts. To find two states that a downhill path joins, one charge's structure is then given the other charge and relaxed. Each method relaxed both states at those spins, and followed each along the line through the minima, with closed shells kept unpolarised. Lower electronic states were searched for at both minima's structures, and not at the other points. The points take a looser SCF tolerance than the default, which moved a test's energy by under 0.2 meV. Where the carrier leaves its orbital on the defect, the difference of the two curves is extended as a straight line. Levels have Kumagai and Oba's correction (Phys. Rev. B 89, 195205), and count from that method's own band edges. The ions beyond the cell are added, as a second vibration that a point charge displaces, to the relaxation energies, Huang–Rhys factors, light, barriers and cross-sections. Cross-sections follow Alkauskas, Yan and Van de Walle (Phys. Rev. B 90, 075202), on each method's anharmonic curves. All take HSE06's electron–phonon coupling with the bands within 26 meV of the edge, uncorrected for the cell's charge, and a point charge's Sommerfeld factor at HSE06's harmonic mean mass. That analysis is by our own code. There is no spin–orbit coupling, dispersion term, vibrational entropy or narrowing of the gap by vibrations.", "lab_check": {"result": "This kind missed most of the marks that were set before it was compared with measurements. Only its levels passed. The figures are HSE06's, mostly for Si, Ge and GaN, and no gate oxide or silicon nitride was checked.", "levels": "Passed in HSE06 and DD-r²SCAN, and missed in the other two. 55 of 57 were found, and missed by 0.13 eV on average (10% of the gap), and by up to 0.67. DD-r²SCAN's missed by 0.13, HISS's by 0.18 and r²SCAN's by 0.28. Differences within a host missed by 0.14 eV, which is 90% of their mean size, though those over 0.2 eV had the right sign in 93% of pairs. The only three in oxides (Ga₂O₃ and ZnO) were all about 0.4 eV too shallow (34 to 71% of their depth). HSE06's gaps of GaN and AlN are 8% too narrow, and the other hybrids' 5 to 16% too wide. Oxides' gaps may be further off.", "relaxation_energies": "Missed. 20 were too large by 0.17 eV on average (53% of the measured mean), as an offset and not a factor, and the other hybrids' were larger still. In GaN about 0.07 eV of that comes from how the measured ones are defined. Changes within a host were good to 28%, and those over 0.1 eV had the right sign in 96% of pairs. Ten phonon energies were 37% too low, largely as they leave out the ions beyond the cell.", "light": "Missed. All 16 energies were too low, by 0.45 eV on average (17%; DD-r²SCAN's missed by 12% and HISS's by 11%) and by up to 1.3 in ZnO, though changes over 0.2 eV within a host all had the right sign. Ten widths in GaN were within 11% on average, but their order was unreliable.", "cross_sections": "Missed badly. 30 of 44 got a value. The 16 that release under three times their relaxation energy were off by a median factor of 10, and by up to 10⁵. The other 14 were off by a median factor of about 6,000, and by up to 10¹⁰ or more, nearly all too low, as were all 7 at attractive centres.", "barriers": "Missed. The cross-sections' own had a value for only 11, which missed by 0.02 eV on average, or as much as their size. Of the 16 classical barriers on the curves, 8 were under 0.1 eV, and the rest were 0.12 to 2.3 eV. So a high barrier or a small cross-section here doesn't show that the real capture is slow."}, "known_error": "A random sample, of 69 levels of 25 defects, was repeated in HSE06 in a cell about twice as large, at one k-point. In gaps over 2 eV the levels moved by 0.3% of the gap on average, the relaxation energies by 1.5% of their mean and the barriers by 5% of theirs. In narrower gaps those were 1.3%, 7% and 27%, the last mostly in a few cases. Cross-sections typically moved under twofold, but at worst by over 10⁵ (in Ge). By the later, fuller set of those repeats, about one in nine distances between the minima, and one in seven Huang–Rhys factors, moved by 10% or more. Searching 26 crossings in all coordinates changed their barriers by about 20% of their mean, and lowered 5 by over 0.1 eV. In a small cell, VASP's HSE06 repeated 172 sums of the two relaxation energies to 0.3% of their mean in the wider gaps, and to 0.5% in the narrower. In one more it ended in another electronic state, and was 55% higher. A barrier that rests on an extended curve is rough. Searching 61 defects again, with three times the random moves, found a lower state at 7 of their 183 stable charges (4%).", "definitions": "Q is the mass-weighted distance along the straight line from the higher charge's minimum (x = 0) to the lower's (x = 1). A charge's relaxation energy is its energy at the other's structure above its own minimum. Its phonon energy is from the cell's curvature along Q about that minimum, and its Huang–Rhys factor counts the phonons in its relaxation. A barrier on the curves is the least classical energy at which the two states meet, with the carrier at its band's edge. Tunnelling or a crossing off the line can make a real activation energy far lower, and a repulsive centre's field adds to it. Marcus's is (released − λ)²/4λ, for the mean relaxation energy λ, where the two are within twofold. A capture is inverted if it releases more than the final charge's relaxation energy. Light's energies are vertical ones, between the level and that band's edge. They're given where they lie in the gap and both charges keep the carrier on the defect, and don't show that it glows. A width is at half height, for a Gaussian. It takes one vibration along the line for all those in the cell, and so is narrower than they would give wherever soft and stiff ones both take part. A cross-section is for direct capture by many phonons alone, into one final structure, and is the coefficient over √(3kT/m), with the density-of-states mass. It leaves out capture through excited or hydrogen-like states, other vibrations, Auger capture and light, so a real one can be far larger. The carrier is taken to be in its band, though many oxides trap holes by themselves. A host's atom between the sites, with an empty site beside it, has sometimes just swung aside by about 1 Å, with its bonds whole. A small v is a vacancy.", "notes_with_values_in_HSE06_unless_they_name_another_method": ["In this host HSE06 traps a hole with no defect, about 0.11 eV from its band's edge. So a defect binds one only by as much as its level is deeper than that.", "Some of these results are doubtful; see the notes after them."], "band_gap_eV": {"HSE06": 5.72, "DD-r²SCAN": 6.58, "HISS": 6.58, "r²SCAN": 4.59}, "level_above_valence_band_eV": {"HSE06": 1.64, "DD-r²SCAN": 1.88, "HISS": 2.15, "r²SCAN": 0.64}, "distance_between_the_minima_u½Å": {"HSE06": 6.43, "DD-r²SCAN": 6.46, "HISS": 6.6, "r²SCAN": 6.39}, "longest_move_of_an_atom_Å": {"HSE06": 0.95, "DD-r²SCAN": 0.97, "HISS": 1.02, "r²SCAN": 0.91}, "part_of_each_relaxation_energy_from_ions_beyond_the_cell_eV": 0.28, "states": [{"charge": -2, "net_spin_μB": 0, "structure_in_HSE06": "One O lies between the sites, with 1 O at 1.45 Å and 3 Hf at 2.05 to 2.78 Å. One Zr lies on a 7-fold site of Hf, with 7 O at 1.91 to 2.36 Å. A 7-fold site of Hf is empty, 3.21 Å from the O and 3.83 Å from the Zr. A 3-fold site of O is empty, 1.20 Å from the O and 3.86 Å from the Zr. The two empty sites are 2.05 Å apart. Those two atoms are 4.07 Å apart.", "relaxation_energy_eV": {"HSE06": 2.25, "DD-r²SCAN": 2.42, "HISS": 3.05, "r²SCAN": 1.03}, "phonon_energy_meV": {"HSE06": 42, "DD-r²SCAN": 43, "HISS": 46, "r²SCAN": 38}, "Huang_Rhys_factor": {"HSE06": 50.0, "DD-r²SCAN": 53.0, "HISS": 63.0, "r²SCAN": 23.0}}, {"charge": -3, "net_spin_μB": 1, "structure_in_HSE06": "One Zr lies on a 7-fold site of Hf, with 7 O at 1.91 to 2.35 Å. A 7-fold site of Hf is empty, 3.84 Å from the Zr.", "relaxation_energy_eV": {"HSE06": 4.54, "DD-r²SCAN": 4.73, "HISS": 5.04, "r²SCAN": 4.2}, "phonon_energy_meV": {"HSE06": 27, "DD-r²SCAN": 27, "HISS": 28, "r²SCAN": 26}, "Huang_Rhys_factor": {"HSE06": 160.0, "DD-r²SCAN": 170.0, "HISS": 170.0, "r²SCAN": 160.0}}], "electron_capture": {"reaction": "Zr_Hf–v_Hf(-2) + e⁻ → Zr_Hf–v_Hf(-3)", "centre": "repulsive", "energy_released_eV": {"HSE06": 4.08, "DD-r²SCAN": 4.7, "HISS": 4.42, "r²SCAN": 3.95}, "barrier_rests_on_an_extended_curve_in": "HSE06 and HISS", "barrier_on_the_curves_eV": {"HSE06": 0.02, "DD-r²SCAN": 0.0, "HISS": 0.03, "r²SCAN": 0.01}, "Marcus's_barrier_eV": {"DD-r²SCAN": 0.09, "HISS": 0.01}, "doubts_on_the_cross_section": "In HSE06 and HISS the curves cross close to the minimum at which the coupling was taken, where a coupling that is linear in the move vanishes, so the cross-section may be off tenfold or more, mostly by being too small. The coupling was taken at a minimum beyond the stretch over which the curves follow one orbital, so it may be another orbital's.", "direct_multiphonon_cross_section_at_300_K_cm²": {"HSE06": 7.6e-19, "HISS": 6.5e-19}, "its_range_among_the_hybrids_in_decades": 0.1, "in_HSE06": {"coupling_eV_per_u½Å": 0.24, "coupling_taken_at": "Zr_Hf–v_Hf(-2)", "Sommerfeld_factor_at_300_K": 0.00016, "coefficient_at_300_K_cm³_per_s": 7.1e-12, "cross_section_cm²": {"150 K": 4.7e-20, "450 K": 2.7e-18}, "its_activation_energy_near_300_K_eV": 0.09}}, "hole_capture": {"reaction": "Zr_Hf–v_Hf(-3) + h⁺ → Zr_Hf–v_Hf(-2)", "centre": "attractive", "energy_released_eV": {"HSE06": 1.64, "DD-r²SCAN": 1.88, "HISS": 2.15, "r²SCAN": 0.64}, "barrier_rests_on_an_extended_curve_in": "r²SCAN", "Marcus's_barrier_eV": {"DD-r²SCAN": 0.2, "HISS": 0.22}, "doubts_on_the_cross_section": "The coupling along the line is very weak, as it is where symmetry forbids it, so other vibrations, or a band just past the edge, may carry the capture. The coupling was taken at a minimum beyond the stretch over which the curves follow one orbital, so it may be another orbital's. An attractive centre often captures much faster through its hydrogen-like states.", "direct_multiphonon_cross_section_at_300_K_cm²": {"HSE06": 6.5e-18, "DD-r²SCAN": 3.6e-17, "HISS": 5e-19, "r²SCAN": 5.6e-18}, "its_range_among_the_hybrids_in_decades": 1.9, "in_HSE06": {"coupling_eV_per_u½Å": 0.0007, "coupling_taken_at": "Zr_Hf–v_Hf(-2)", "Sommerfeld_factor_at_300_K": 45.0, "coefficient_at_300_K_cm³_per_s": 4.3e-11, "cross_section_cm²": {"150 K": 2.6e-19, "450 K": 2.4e-17}, "its_activation_energy_near_300_K_eV": 0.1}}, "agreement_between_methods": {"the_level_lies": {"in the gap's lower half": "HSE06, DD-r²SCAN, HISS and r²SCAN"}, "the_lower_barrier_on_the_curves_is": {"the electron's": "HSE06, DD-r²SCAN, HISS and r²SCAN"}, "the_electron's_capture_is": {"not inverted": "HSE06, DD-r²SCAN, HISS and r²SCAN"}, "the_hole's_capture_is": {"not inverted": "HSE06, DD-r²SCAN, HISS and r²SCAN"}, "range_of_λ_among_the_hybrids_as_percent_of_its_mean": 18}, "atoms_in_HSE06": {"orbital_that_takes_the_carrier": "By Löwdin's projections at x = 0.5 and one k-point, which can make like atoms differ, it has 45% on O1 (mostly p) and 40% on O2 (mostly p), and 2% on the half of the atoms that is furthest from the defect.", "bonds_and_near_distances_that_change_most_Å_from_-2_to_-3": ["O1–O13 5.400 → 4.455", "O10–O1 4.204 → 3.374", "O1–O12 5.321 → 4.533", "O1–O2 1.449 → 2.210", "Hf1–O2 2.737 → 2.266", "O1–Hf3 2.780 → 3.174", "Hf2–O2 2.439 → 2.296", "Hf1–O15 2.009 → 2.148", "Hf2–O14 2.048 → 2.131"], "columns": "atom | place at x = 0, in Å from the defect's middle | move to x = 1, in Å | moments at x = 0 and 1, in μB | Bader charges likewise", "nearest_atoms": ["O1 | -0.99 -1.39 -0.54 | 0.76 0.38 0.43 | 0.00 0.75 | -0.74 -0.83", "Zr1 | -0.97 2.53 0.57 | -0.01 0.00 0.00 | 0.00 0.00 | 2.67 2.67", "O2 | -2.31 -1.46 -1.14 | 0.16 -0.13 0.10 | 0.00 0.18 | -0.75 -1.32", "O3 | 0.63 1.53 0.86 | 0.04 0.07 -0.03 | 0.00 0.01 | -1.25 -1.24", "Hf1 | -1.07 -2.91 0.83 | -0.03 0.19 -0.20 | 0.00 0.01 | 2.73 2.75", "O4 | 0.11 4.12 -0.16 | -0.02 0.03 0.01 | 0.00 0.00 | -1.36 -1.36", "Hf2 | -0.47 -0.30 -2.23 | -0.05 -0.09 0.14 | 0.00 0.01 | 2.72 2.74", "O5 | -0.32 3.23 2.49 | -0.01 -0.01 0.02 | 0.00 0.00 | -1.36 -1.36", "O6 | -1.70 1.09 -0.91 | -0.02 0.01 0.01 | 0.00 0.00 | -1.41 -1.41", "O7 | -2.64 3.69 1.54 | 0.01 0.00 0.00 | 0.00 0.00 | -1.42 -1.42", "O8 | 1.15 0.61 -1.95 | -0.02 -0.03 -0.07 | 0.00 0.01 | -1.28 -1.28", "O9 | -2.17 0.99 1.77 | 0.02 -0.01 -0.01 | 0.00 0.00 | -1.42 -1.41", "O10 | 2.57 -1.62 1.68 | -0.01 0.00 0.00 | 0.00 0.00 | -1.34 -1.34", "O11 | -2.20 3.63 -1.11 | 0.00 0.00 0.00 | 0.00 0.00 | -1.41 -1.41", "O12 | 3.62 1.23 -1.02 | 0.00 -0.01 0.00 | 0.00 0.00 | -1.36 -1.36", "O13 | 3.12 1.13 1.89 | 0.00 0.00 0.01 | 0.00 0.00 | -1.36 -1.36", "Hf3 | -3.28 0.03 0.17 | 0.04 -0.06 -0.05 | 0.00 0.00 | 2.76 2.77", "Hf4 | -2.84 -3.11 -2.54 | 0.02 0.06 0.05 | 0.00 0.01 | 2.76 2.76", "O14 | -1.29 1.05 -3.54 | 0.00 -0.02 0.04 | 0.00 0.00 | -1.41 -1.41", "O15 | -2.19 -4.26 1.80 | 0.04 0.06 -0.04 | 0.00 0.00 | -1.40 -1.41"]}, "curves_in_HSE06": {"columns": "x | Q in u½Å | the cell's energy in eV above its own minimum, of Zr_Hf–v_Hf(-2) | of Zr_Hf–v_Hf(-3). Brackets mark a point that the curve leaves out, as one charge's electrons are changing their state there or before it, and a dash one that wasn't obtained.", "points": ["-0.44 | -2.82 | 2.636 | –", "-0.34 | -2.19 | 1.436 | –", "-0.24 | -1.54 | 0.634 | –", "-0.14 | -0.93 | 0.209 | (4.791)", "0.00 | 0.00 | 0.000 | (4.252)", "0.12 | 0.80 | 0.113 | 3.164", "0.25 | 1.61 | 0.387 | 2.172", "0.38 | 2.41 | 0.740 | 1.409", "0.50 | 3.22 | 1.104 | 0.853", "0.62 | 4.02 | 1.420 | 0.463", "0.75 | 4.82 | 1.658 | 0.204", "0.88 | 5.63 | 1.828 | 0.052", "1.00 | 6.43 | 1.963 | 0.000", "1.21 | 7.76 | 2.196 | 0.157", "1.40 | 9.01 | (2.539) | 0.586", "1.64 | 10.54 | – | 1.449", "1.84 | 11.82 | – | 2.670"]}, "host_crystal": {"primitive_cell_Å": ["5.1136 0.0000 -0.0068", "0.0000 5.1816 0.0000", "-0.8647 0.0000 5.2237"], "supercell_matrix": [[-1, 2, -1], [1, 2, 1], [2, -1, -1]], "nearest_image_Å": 12.4, "means_over_directions_in_r²SCAN": {"optical_permittivity": 4.55, "static_permittivity": 17.6, "mean_longitudinal_optical_phonon_meV": 83}, "masses_of_one_band_and_valley_in_HSE06": {"electron": {"density_of_states": 1.6, "harmonic_mean": 1.3}, "hole": {"density_of_states": 3.1, "harmonic_mean": 2.7}}}, "notes_on_the_results": {"notes_with_values_in_HSE06_unless_they_name_another_method": ["This Zr_Hf–v_Hf(-2) lies 0.59 eV above the lowest that was found at that charge, and so is metastable. The level between the two charges' lowest states is at 2.23 eV from the valence band's edge.", "Zr_Hf–v_Hf(-2) is never the lowest charge (a negative U), by at least 0.11 eV: -1 and -4 are equal at 2.08 eV from the valence band's edge.", "At the other charge's structure Zr_Hf–v_Hf(-2) has a lower electronic state than the one whose values are given: by 0.94 eV in HSE06 (net spin 2 μB), 1.19 eV in DD-r²SCAN (net spin 2 μB), 1.43 eV in HISS (net spin 2 μB) and 0.59 eV in r²SCAN (net spin 2 μB).", "Zr_Hf–v_Hf(-3) is never the lowest charge (a negative U), by at least 0.26 eV: -1 and -4 are equal at 2.08 eV from the valence band's edge.", "In HSE06 and HISS the carrier changes its orbital on the defect between the minima. The curves keep to one orbital, so barriers beyond that change are less sure.", "In HSE06, DD-r²SCAN, HISS and r²SCAN an atom moves by over 0.6 Å, so one straight vibration describes the change only roughly.", "In r²SCAN the relaxation energy of Zr_Hf–v_Hf(-2) is from a calculated point that the curves leave out, where the carrier has partly spread. The extended curve passes above it, at 1.22 eV, since the spreading lowers that point and the extension can overshoot, so the hole's barrier is rough."]}, "run_times": ["HSE06 relaxation and search for lower electronic states in our DFT code, 4 runs (143 atoms): 34 to 69 s each on one H100.", "HSE06 in our DFT code: both charges' relaxations, the points of both curves, and the searches for lower electronic states (143 atoms): 319 s on one H100.", "HSE06 relaxation of the perfect supercell, and band edges in the primitive cell, in our DFT code (144 atoms): 19 s on one H200.", "HSE06 electron–phonon couplings with the band edges in our DFT code (143 atoms): 85 s on one H100.", "DD-r²SCAN in our DFT code: both charges' relaxations, the points of both curves, and the searches for lower electronic states (143 atoms): 440 s on one H100.", "DD-r²SCAN relaxation of the perfect supercell, and band edges in the primitive cell, in our DFT code (144 atoms): 17 s on one H200.", "HISS in our DFT code: both charges' relaxations, the points of both curves, and the searches for lower electronic states (143 atoms): 508 s on one H100.", "HISS relaxation of the perfect supercell, and band edges in the primitive cell, in our DFT code (144 atoms): 49 s on one H200.", "r²SCAN in our DFT code: both charges' relaxations, the points of both curves, and the searches for lower electronic states (143 atoms): 1,398 s on 32 vCPUs (Intel Xeon 6975P-C).", "r²SCAN relaxation of the perfect supercell, and band edges in the primitive cell, in our DFT code (144 atoms): 20 s on 32 vCPUs (AMD EPYC)."]}